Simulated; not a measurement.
{"formula": "Rb3Cr2Cl7", "space_group": "I4/mmm", "property": "plasma frequency and Fermi velocity", "method": {"name": "r²SCAN+U+rVV10 (U = 1 eV on Cr)", "program": "The DFT code and BoltzTraP2 26.3.1", "known_error": "In our tests on 28 metals, its plasma frequencies missed the measured ones by 13% in the median and were mostly too high, most of all in the magnets Fe and FeSn, at 1.7 and 2.6 times the measured."}, "notes": ["BoltzTraP2 interpolated the bands from 198 irreducible k-points. The sums over the Fermi surface are at 300 K, without spin–orbit coupling. The plasma frequency is Drude's, unscreened. All electrons are taken to have one mean free path λ, which isn't calculated. Correlations that make electrons heavier are left out.", "These figures depend on the U, and this method can leave a real Mott insulator metallic.", "These are the figures of the magnetic order that is given, and can change much with that order.", "The remaining notes are on the crystal's structure and ground state.", "r²SCAN+U+rVV10 can choose the wrong magnetic order, or give one to a crystal that really has none."], "caution": "Some of these results are doubtful; see the notes after them.", "values": {"plasma_frequency_eV": 1.65, "rms_fermi_velocity_1e5_m_per_s": 4.44, "resistivity_times_mean_free_path_1e-16_ohm_m2": 94.8, "lowest_plasma_frequency_eV": 0.14, "highest_plasma_frequency_eV": 2.01, "resistivity_times_mean_free_path_along_best_axis_1e-16_ohm_m2": 63.4, "resistivity_times_mean_free_path_along_worst_axis_1e-16_ohm_m2": null, "spin_polarisation_of_current_percent": 100}, "structure": {"cell": {"a": 4.94, "c": 25.901}, "sites": [["Rb", "2a", 0, 0, 0], ["Rb", "4e", 0, 0, 0.1823], ["Cr", "4e", 0, 0, 0.4036], ["Cl", "2b", 0, 0, 0.5], ["Cl", "4e", 0, 0, 0.3074], ["Cl", "8g", 0, 0.5, 0.0942]], "relaxed_in": "r²SCAN+U+rVV10 (U = 1 eV on Cr)", "starting_structure": "a calculated one from the Alexandria database"}, "ground_state": {"method": "r²SCAN+U+rVV10", "program": "dft", "energy_above_hull_meV_per_atom": 9, "magnetic_order": "ferromagnetic", "kind_of_order_is_decided_in_this_method": false}, "notes_on_the_results": {"notes": ["The plasma frequency is 2.01 eV in the ab plane and 0.14 along c, with a root mean square of 1.65.", "The resistivity times λ is 63.4 × 10⁻¹⁶ Ω m² in the ab plane and 7700 along c, with a harmonic mean of 94.8. A product of over 999 isn't given as a value, since it is only rough, and the k-mesh's noise can make it far too low.", "The mean plasma frequency is 1.65 eV for the majority spin and 0.00 eV for the minority spin, which add in squares. In these sums the two spins have 0.14 and 0.00 states per eV and atom. With one relaxation time, the current's spin polarisation is 100%, in favour of the majority spin.", "A plasma frequency under 0.2 eV may be mostly the k-mesh's noise.", "The remaining notes are on the crystal's structure and ground state.", "The magnetic order is undecided, since the lowest states are too close to rank with confidence.", "The Cr ions lie on a symmetry axis and, by a rough count from the net moment, may have their d level partly filled, and no run started from a Jahn–Teller distortion that alternates from ion to ion. So r²SCAN+U+rVV10 could have missed a gap that needs such a distortion, or an order of the orbitals or charges.", "The crystal comes out as a metal with its U, which suits insulators: a U favours moments, and an order of charges or orbitals that would open a gap can be missed."]}, "run_times": {"this_property": ["r²SCAN+U+rVV10 single point with band energies, 5 runs (12 atoms, 288 k-points, spin-polarised): from 24 s (bands at 35 k-points) to 2.1 min (bands at 320 k-points) on 16 vCPUs (Intel Xeon), summing to 5.0 min.", "BoltzTraP2, band interpolation and Boltzmann transport, 3 runs (12 atoms, 4 bands): from 2 s (35 irreducible k-points) to 2 s (198 irreducible k-points) on 4 vCPUs (AMD EPYC), summing to 6 s.", "Together these used 80 vCPU-minutes."]}}